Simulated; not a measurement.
{"material": "amorphous SiO₂/largely crystalline HfO₂ with an oxide layer of 50% Ge and 50% Sr, at 3.6×10¹⁴ cations/cm²", "family": "thinner and thicker dipole layers between amorphous silica and largely crystalline hafnia", "design": {"dopant": "Sr", "codopant": "Ge", "share": 50, "cations": 4}, "added_cations_1e14_per_cm2": {"Ge": 1.81, "Sr": 1.81}, "method": "Learned potentials made this structure. NEP89 quenched the two films, and PET-MAD relaxed them, and then, with every mass set to 25 u, melted the middle of the stack at 5000 K, held it at 3200 K for 4.5 ps, cooled it to 1400 K in 9 ps and then to 100 K, and relaxed it. r²SCAN at 500 eV (PAW, Γ point, dipole correction) then relaxed it for up to 12 steps, towards 0.12 eV/Å. Atoms tagged 0 stayed where the potentials put them, and those tagged 2 moved as one body. The undoped stacks' and crystalline oxides' values were calculated beforehand in the DFT code, with the same PAW files. A threshold shift is the vacuum step of a blank, which is the same stack with a layer of HfO₂, less this stack's. The blank's layer has as many cations as this one. What HSE06 adds to the blank is taken from a blank with eight. No cell was tested for whether bonds still join the silica to the hafnia.", "check_against_measurements": "At this dose the method failed its check. With La, Al and Y, mean shifts from the blank were 0.165 V off, where predicting no shift gives 0.166, though the three came out in the measured order. From the stack with no layer, which wasn't the check's zero, they were 0.05 V off. The measured values were interpolated or scaled from other doses, and the other elements and quantities are unchecked at this one. No measured shift was compared for Ge. Measured with Sr alone, in other stacks: the most negative of five caps of unknown dose (Kirsch et al., Applied Physics Letters, 2008), whose shifts were 0.25 to 0.6 V in size (Sivasubramani et al., VLSI Symposium 2007).", "limits": "There is no silicon channel, gate metal or fixed charge, and the layer was put at the interface by hand. The potentials have no explicit long-range electrostatics. PET-MAD's energies favour large dipoles more than r²SCAN's do, so it probably exaggerates differences between layers. The slab's free faces can set its gap. The melt's height is fixed by an assumed volume for each oxide, which the added thickness mostly repeats.", "note": "This is one small glass. Its step scatters from glass to glass by 0.6 to 1.2 V, depending on the layer, so only the mean of many is a prediction. A state's shares are as the DFT code divides it among the atoms, and another division would give other shares.", "zero_of_the_shifts": "The blank only adds HfO₂ to HfO₂, which should shift nothing, yet its vacuum step lies 0.21 ± 0.05 V from that of the stack with no layer, for an unknown cause. So the zero of these shifts is unsure by about that much, and those from the blank were mostly more negative than the measured ones.", "threshold_shift_of_all_cells_V": {"mean": -0.44, "standard_error": 0.072, "cells": 128, "mean_from_the_stack_with_no_layer": -0.226}, "r2SCAN": {"vacuum_step_hafnia_less_silica_eV": -0.689, "slab_gap_eV": 3.764, "highest_filled_state_shares": {"O": 0.95, "Si": 0.03, "Hf": 0.01, "Ge": 0.0, "Sr": 0.01}, "lowest_empty_state_shares": {"O": 0.44, "Si": 0.02, "Hf": 0.51, "Ge": 0.03, "Sr": 0.0}, "threshold_shift_V": -0.666, "largest_force_left_eV_per_angstrom": 0.111, "dopants": {"Ge": {"effective_coordination_number": 4.12, "oxygen_bond_angstrom": 1.771, "share_of_its_oxygens_on_Si": 0.62, "share_of_its_oxygens_on_Hf": 0.38}, "Sr": {"effective_coordination_number": 5.46, "oxygen_bond_angstrom": 2.604, "share_of_its_oxygens_on_Si": 0.64, "share_of_its_oxygens_on_Hf": 0.55}}, "Si_O_Si_bridges": 40, "oxygens_on_one_Si": 15, "O_O_bonds": 0}, "structure_from_the_learned_potentials": {"cell_angstrom": [10.5, 10.5, 28.0], "elements": "O O O O O O Si Si O Si Si O Si Si O O O Si O O O O O Si O Si O O O O O O Si O O Si Si Si O Si O O O O Si O O O Si O O Si Si Si O Si O O O Si O Si O O O Si O O O Si O O O Hf O Hf O O Hf O O O O O Hf Hf O O O O O O Hf O Hf O O O O Hf O O O O O O Hf Hf Hf Hf O O Hf O O O Hf Hf O O O Hf O O O Hf Hf Hf O Hf O O O Hf Hf O O Hf O O O O O Hf O O Ge O Sr O O Sr O Ge", "tags": "0100101101011100000011111000011001011101100101010000111000100011111111112112211222121222121121121111222111121211222221222121222221211211121121111111111111", "positions_angstrom": [[6.141, 8.973, 7.473], [1.147, 2.275, 16.529], [9.391, 1.949, 9.232], [10.166, 5.298, 6.426], [0.769, 7.75, 10.101], [6.963, 2.756, 8.585], [8.346, 3.234, 9.353], [2.358, 2.102, 15.369], [1.742, 6.793, 5.654], [4.797, 8.892, 10.592], [8.683, 5.002, 7.033], [8.66, 0.058, 11.259], [8.065, 5.357, 11.424], [7.209, 9.772, 11.864], [5.403, 3.307, 6.627], [3.148, 7.397, 7.831], [1.824, 9.548, 8.156], [3.17, 6.574, 6.427], [3.683, 3.306, 8.605], [4.172, 9.455, 9.222], [6.425, 9.032, 10.673], [7.878, 4.978, 12.968], [0.395, 1.259, 11.87], [3.78, 3.091, 10.262], [4.533, 7.252, 10.515], [0.199, 6.823, 6.177], [8.494, 9.266, 6.749], [4.538, 7.1, 5.698], [6.724, 8.22, 5.177], [4.791, 1.862, 10.598], [1.844, 1.862, 13.845], [7.877, 6.436, 6.811], [0.592, 8.653, 8.743], [2.426, 2.722, 11.115], [10.077, 9.801, 9.226], [9.034, 0.41, 9.638], [10.462, 7.522, 11.517], [6.842, 7.847, 14.316], [7.638, 0.006, 8.987], [9.958, 0.07, 12.524], [7.49, 8.736, 13.023], [3.407, 5.007, 6.678], [8.854, 4.558, 8.606], [0.917, 3.977, 12.742], [5.357, 8.448, 6.116], [9.124, 6.598, 11.193], [4.016, 9.436, 6.458], [6.486, 0.621, 12.367], [8.147, 7.855, 5.967], [7.968, 3.675, 6.347], [6.979, 1.038, 6.64], [7.304, 10.127, 7.46], [4.902, 1.044, 12.046], [5.202, 5.803, 10.112], [9.248, 0.426, 13.857], [4.506, 4.257, 7.594], [0.11, 7.644, 7.579], [5.345, 5.358, 8.507], [2.013, 6.09, 14.819], [3.329, 9.028, 7.906], [9.567, 7.525, 5.199], [6.842, 2.643, 6.975], [8.315, 3.811, 10.854], [3.013, 8.628, 15.193], [4.283, 9.986, 11.728], [1.916, 7.541, 15.642], [4.347, 4.568, 10.823], [4.865, 8.247, 17.682], [6.688, 5.833, 10.725], [1.424, 2.454, 12.402], [0.752, 6.651, 12.608], [8.543, 2.639, 17.01], [10.358, 3.536, 22.821], [3.509, 9.65, 16.832], [3.27, 0.904, 15.884], [10.357, 10.227, 21.295], [5.107, 9.109, 21.008], [5.693, 6.846, 13.901], [5.224, 6.591, 18.715], [5.106, 6.387, 20.809], [5.108, 3.857, 20.999], [6.855, 3.538, 22.818], [3.204, 2.555, 18.644], [8.607, 9.112, 21.003], [5.119, 1.408, 18.657], [6.857, 4.976, 21.289], [10.359, 6.343, 22.761], [10.355, 1.094, 22.772], [6.872, 5.207, 19.12], [1.606, 9.107, 21.004], [10.292, 5.146, 19.135], [3.412, 5.462, 19.128], [1.606, 7.635, 22.392], [3.413, 0.032, 19.053], [3.562, 4.066, 17.349], [8.608, 3.862, 21.006], [5.399, 0.173, 17.104], [8.163, 6.977, 14.823], [3.157, 3.544, 15.43], [6.791, 9.136, 17.537], [5.115, 1.136, 20.811], [8.607, 6.389, 20.806], [3.354, 8.783, 22.823], [6.908, 2.495, 18.954], [5.178, 5.34, 17.14], [1.532, 10.088, 17.334], [6.917, 3.939, 17.44], [1.607, 2.388, 22.397], [8.633, 6.592, 18.671], [5.106, 7.636, 22.395], [5.228, 2.827, 17.139], [8.662, 5.192, 17.187], [10.359, 4.974, 21.289], [3.358, 6.34, 22.764], [1.611, 6.384, 20.806], [10.355, 8.784, 22.82], [3.357, 10.221, 21.294], [10.168, 9.142, 17.297], [6.856, 6.344, 22.764], [6.857, 8.785, 22.821], [8.608, 1.142, 20.812], [1.584, 1.175, 18.596], [1.609, 3.855, 21.002], [0.407, 8.11, 15.727], [3.358, 3.534, 22.82], [3.358, 4.973, 21.29], [8.606, 7.639, 22.391], [5.108, 2.39, 22.394], [3.36, 1.092, 22.764], [8.597, 1.315, 18.667], [1.603, 1.135, 20.814], [6.901, 7.697, 19.048], [10.477, 7.679, 18.708], [6.857, 10.227, 21.296], [10.273, 3.799, 17.331], [8.486, 7.981, 17.228], [8.533, 10.481, 17.11], [8.607, 2.389, 22.398], [6.88, 10.47, 19.178], [10.282, 10.459, 19.129], [6.861, 1.094, 22.772], [10.408, 2.471, 18.812], [10.37, 9.023, 12.182], [1.497, 6.303, 18.697], [7.036, 4.148, 15.302], [6.593, 9.004, 15.44], [0.774, 5.378, 13.792], [2.371, 7.358, 17.24], [4.955, 4.547, 13.845], [1.572, 4.791, 17.355], [9.98, 4.838, 14.904], [7.233, 0.974, 15.008], [4.576, 2.04, 13.222], [8.232, 5.266, 14.688]]}, "structure_after_r2SCAN": {"cell_angstrom": [10.5, 10.5, 28.0], "elements": "O O O O O O Si Si O Si Si O Si Si O O O Si O O O O O Si O Si O O O O O O Si O O Si Si Si O Si O O O O Si O O O Si O O Si Si Si O Si O O O Si O Si O O O Si O O O Si O O O Hf O Hf O O Hf O O O O O Hf Hf O O O O O O Hf O Hf O O O O Hf O O O O O O Hf Hf Hf Hf O O Hf O O O Hf Hf O O O Hf O O O Hf Hf Hf O Hf O O O Hf Hf O O Hf O O O O O Hf O O Ge O Sr O O Sr O Ge", "tags": "0100101101011100000011111000011001011101100101010000111000100011111111112112211222121222121121121111222111121211222221222121222221211211121121111111111111", "positions_angstrom": [[6.141, 8.973, 7.473], [1.274, 2.076, 16.295], [9.391, 1.949, 9.232], [10.166, 5.298, 6.426], [0.832, 7.717, 10.052], [6.963, 2.756, 8.585], [8.348, 3.226, 9.342], [2.488, 1.911, 15.142], [1.742, 6.793, 5.654], [4.803, 8.836, 10.568], [8.683, 5.002, 7.033], [8.686, -0.012, 11.226], [8.125, 5.333, 11.393], [7.258, 9.664, 11.783], [5.403, 3.307, 6.627], [3.148, 7.397, 7.831], [1.824, 9.548, 8.156], [3.17, 6.574, 6.427], [3.683, 3.306, 8.605], [4.172, 9.455, 9.222], [6.431, 8.965, 10.599], [8.187, 4.958, 12.93], [0.419, 1.126, 11.718], [3.856, 3.009, 10.227], [4.53, 7.202, 10.49], [0.199, 6.823, 6.177], [8.494, 9.266, 6.749], [4.538, 7.1, 5.698], [6.724, 8.22, 5.177], [4.902, 1.797, 10.535], [1.929, 1.626, 13.648], [7.877, 6.436, 6.811], [0.592, 8.653, 8.743], [2.493, 2.534, 10.977], [10.077, 9.801, 9.226], [9.042, 0.41, 9.631], [10.492, 7.429, 11.435], [6.964, 7.692, 14.129], [7.638, 0.006, 8.987], [10.012, -0.044, 12.45], [7.643, 8.588, 12.863], [3.407, 5.007, 6.678], [8.854, 4.558, 8.606], [1.024, 3.805, 12.584], [5.357, 8.448, 6.116], [9.138, 6.583, 11.02], [4.016, 9.436, 6.458], [6.528, 0.49, 12.332], [8.147, 7.855, 5.967], [7.968, 3.675, 6.347], [6.979, 1.038, 6.64], [7.304, 10.127, 7.46], [4.965, 0.965, 11.983], [5.222, 5.754, 10.13], [9.36, 0.332, 13.802], [4.506, 4.257, 7.594], [0.11, 7.644, 7.579], [5.345, 5.358, 8.507], [2.203, 5.913, 14.555], [3.329, 9.028, 7.906], [9.567, 7.525, 5.199], [6.842, 2.643, 6.975], [8.298, 3.77, 10.837], [3.164, 8.447, 14.921], [4.306, 9.93, 11.703], [2.075, 7.358, 15.375], [4.387, 4.488, 10.82], [5.0, 8.05, 17.429], [6.693, 5.777, 10.769], [1.485, 2.28, 12.246], [0.76, 6.48, 12.467], [8.678, 2.474, 16.778], [10.498, 3.324, 22.53], [3.66, 9.452, 16.571], [3.412, 0.734, 15.676], [10.496, 10.015, 21.005], [5.246, 8.896, 20.718], [5.814, 6.719, 13.669], [5.358, 6.388, 18.434], [5.246, 6.174, 20.518], [5.247, 3.645, 20.708], [6.994, 3.325, 22.528], [3.329, 2.349, 18.394], [8.746, 8.9, 20.712], [5.236, 1.208, 18.393], [6.996, 4.763, 20.999], [10.499, 6.131, 22.47], [10.494, 0.881, 22.482], [7.018, 5.006, 18.83], [1.745, 8.895, 20.713], [10.393, 4.946, 18.819], [3.546, 5.259, 18.842], [1.745, 7.422, 22.102], [3.55, -0.182, 18.766], [3.677, 3.866, 17.11], [8.747, 3.65, 20.716], [5.543, -0.006, 16.848], [8.254, 6.849, 14.712], [3.244, 3.366, 15.198], [6.925, 8.948, 17.287], [5.254, 0.924, 20.521], [8.746, 6.177, 20.516], [3.493, 8.571, 22.532], [7.028, 2.286, 18.685], [5.293, 5.14, 16.853], [1.675, 9.881, 17.055], [7.018, 3.726, 17.193], [1.746, 2.176, 22.107], [8.765, 6.41, 18.39], [5.246, 7.424, 22.105], [5.342, 2.63, 16.876], [8.747, 5.053, 16.815], [10.498, 4.761, 20.999], [3.497, 6.128, 22.474], [1.751, 6.172, 20.516], [10.494, 8.572, 22.529], [3.496, 10.009, 21.004], [10.307, 8.961, 17.007], [6.995, 6.131, 22.473], [6.996, 8.573, 22.531], [8.747, 0.93, 20.521], [1.712, 0.969, 18.317], [1.748, 3.643, 20.712], [0.552, 7.889, 15.45], [3.497, 3.322, 22.529], [3.497, 4.761, 20.999], [8.745, 7.427, 22.101], [5.248, 2.177, 22.103], [3.499, 0.88, 22.473], [8.739, 1.118, 18.399], [1.742, 0.923, 20.524], [7.03, 7.486, 18.781], [10.62, 7.48, 18.41], [6.996, 10.015, 21.006], [10.417, 3.603, 17.056], [8.623, 7.818, 16.994], [8.672, 10.307, 16.839], [8.747, 2.177, 22.108], [7.025, 10.268, 18.908], [10.42, 10.248, 18.838], [7.001, 0.882, 22.481], [10.552, 2.268, 18.545], [10.419, 8.915, 12.123], [1.623, 6.112, 18.412], [7.155, 3.933, 15.073], [6.668, 8.864, 15.218], [0.887, 5.198, 13.627], [2.523, 7.175, 16.974], [5.04, 4.46, 13.73], [1.702, 4.61, 17.078], [10.168, 4.641, 14.801], [7.286, 0.906, 14.861], [4.641, 1.976, 13.137], [8.404, 5.13, 14.704]]}, "run_times": ["melt and quench of 2 cells with the learned potential PET-MAD, 64 runs (154 atoms): 1,842 to 5,367 s each on 4 vCPUs (AMD EPYC, Intel Xeon).", "r²SCAN relaxation, 128 runs (154 atoms): 109 to 813 s each on 16 vCPUs (AMD EPYC, Intel Xeon).", "HSE06 single point, 4 runs (154 atoms): 447 to 645 s each on 16 vCPUs (AMD EPYC)."]}